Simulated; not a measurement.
{"formula": "KCoNpS3", "space_group": "P2_1/m", "property": "relaxed structure and formation energy", "method": {"name": "r²SCAN", "program": "dft", "known_error": "On compounds of Pa to Cm in our tests, with or without rVV10, it missed over 50 measured formation enthalpies by 0.07 to 0.08 eV per atom and 147 volumes by 2.2% on average."}, "notes": ["A learned potential took the relaxation's first steps, and DFT finished it. No distortion of lower symmetry was looked for, except any that an order of spins or orbitals brings, so the crystal may be unstable against one.", "The values with spin–orbit coupling rest on a further run, with no atom moved and the spins started along c. All the others leave it out. With Pa to Cm we haven't tested the coupling's effect on the formation energy against measurement, and it can differ much between functionals and between programs.", "The hull is built from a list of measured and predicted phases of these elements, in the same method. Most of those were relaxed by a learned potential and then loosely by DFT, which in a few left the potential's cell as it was.", "In our tests the cohesive energies of 22 transition metals missed by 0.4 eV per atom on average, and a compound carries its elements' errors in proportion.", "In our tests the cohesive energies of Th to Cm missed by up to 1 eV per atom.", "A label such as S1 counts that element's sites, in the structure's order.", "Our list of phases has no other structure of this formula, so none was compared.", "A partly filled 5f shell has several states in r²SCAN, and a calculation can end in one that is up to 0.1 eV per atom above the lowest, with another gap and another ranking of the magnetic orders.", "The moments on neptunium are the spins alone, without the orbital moment, which opposes the spin and is usually as large or larger. The real moments on neptunium, and their order, may be quite different, or they may vanish.", "Neptunium has no stable isotope, so this crystal is radioactive.", "Its two gaps alone don't show whether spin–orbit coupling has inverted the bands.", "r²SCAN can give a metal moments that are too large, or that the real one lacks, and can choose the wrong order."], "caution": "Some of these results are doubtful; see the notes after them.", "values": {"formation_energy_eV_per_atom": -1.461, "energy_above_hull_meV_per_atom": 32, "cohesive_energy_eV_per_atom": 4.59, "band_gap_eV": 0.0, "states_at_fermi_level_per_eV_per_atom": 0.19, "unenhanced_sommerfeld_coefficient_mJ_per_K2_per_mol_of_atoms": 0.45, "density_g_per_cm3": 4.73, "volume_Å3_per_atom": 25.21, "magnetic_order": "antiferromagnetic", "kind_of_order_is_decided_in_this_method": false, "net_moment_μB_per_formula_unit": 0.0, "formation_energy_with_spin_orbit_eV_per_atom": -1.45, "band_gap_with_spin_orbit_eV": 0.05, "dimensions_of_bonding": 3, "is_polar": false, "nearest_neighbours_Å": {"Co–S": 2.34, "Np–S": 2.71, "K–S": 3.26}, "neighbours": {"K": "7 S at 3.26 to 3.34 Å", "Co": "4 S (2 at 2.34, 1 at 2.36 and 1 at 2.37 Å) and 2 Co at 2.64 Å [CoS₄ tetrahedron, angles 101 to 117°]", "Np": "6 S at 2.71 to 2.77 Å [NpS₆ octahedron, angles 84 to 95°]", "S1": "1 Co at 2.37 Å, 2 Np at 2.71 Å and 3 K (2 at 3.28 and 1 at 3.31 Å)", "S2": "3 Np (1 at 2.76 and 2 at 2.77 Å) and 2 K at 3.26 Å", "S3": "3 Co (2 at 2.34 and 1 at 2.36 Å), 1 Np at 2.72 Å and 2 K at 3.34 Å"}, "shortest_distances_of_other_pairs_Å": {"Co–Np": 3.29, "K–Co": 3.59, "K–K": 3.99, "Np–Np": 3.99}, "lowest_mixture_of_other_formulas": [{"formula": "KNpS2", "space_group": "R-3m", "share_of_atoms": 0.667, "formation_energy_eV_per_atom": -1.984, "structure_is_from": "Alexandria"}, {"formula": "CoS", "space_group": "F-43m", "share_of_atoms": 0.333, "formation_energy_eV_per_atom": -0.51, "structure_is_from": "our own calculations"}], "energy_above_that_mixture_meV_per_atom": 32}, "structure": {"cell": {"a": 8.773, "b": 3.988, "c": 9.067, "beta": 107.54}, "sites": [["K", "2e", 0.1956, 0.25, 0.2284], ["Co", "2e", 0.0854, 0.25, 0.5789], ["Np", "2e", 0.6788, 0.25, 0.1633], ["S", "2e", 0.1159, 0.25, 0.8472], ["S", "2e", 0.5431, 0.25, 0.8461], ["S", "2e", 0.8043, 0.25, 0.4761]], "relaxed_in": "r²SCAN", "before_relaxation": {"source": "a calculated one from the Alexandria database", "left_out_as_compressed": true, "compared_with": "the relaxed cell, which is over 3% larger"}}, "notes_on_the_results": {"notes": ["The states at the Fermi level are averaged over about 0.1 eV. Its bands overlap so little that this average may be what gives it most of them, so they and the Sommerfeld coefficient are only rough.", "Through its 4 S, Co shares edges with 2 Co and 2 Np, and corners with 2 Co (Co–S–Co 117°) and 1 Np. Through its 6 S, Np shares edges with 2 Co and 4 Np, and a corner with 1 Co. That count leaves out K.", "The formation energy is relative to bcc K, ferromagnetic fcc Co (lower in r²SCAN than its usual form), α-Np and orthorhombic S₈.", "The magnetic order is undecided, since the lowest states are too close to rank with confidence.", "Any gap is under 0.05 eV, as the valence and conduction bands touch or nearly do. r²SCAN puts the filled 5f levels of neptunium too high and the empty ones too low, which can close a gap.", "Its bands, in r²SCAN, touch or overlap only slightly, and that functional can close a real gap."]}, "run_times": {"relaxation_and_ground_state": ["The learned potential PET-OMat, first guess at the structure, which DFT may not use (12 atoms): 8 s on 4 vCPUs (AMD EPYC).", "r²SCAN single point (12 atoms, 36 k-points, spin-polarised): 89 s on 4 vCPUs (Intel Xeon).", "r²SCAN single point, 36 runs (spin-polarised): from 18 s (12 atoms, 160 k-points, light settings) to 14 min (24 atoms, 75 k-points, light settings) on 16 vCPUs, summing to 94 min.", "r²SCAN single point (24 atoms, 160 k-points, spin-polarised): 29 min on 32 vCPUs (Intel Xeon).", "r²SCAN relaxation, 9 runs (spin-polarised): from 2.5 min (24 atoms, 60 k-points, 6 steps) to 23 min (24 atoms, 60 k-points, 8 steps) on 16 vCPUs, summing to 1.8 h.", "r²SCAN relaxation (12 atoms, 320 k-points, spin-polarised, 7 steps): 26 min on 32 vCPUs (Intel Xeon).", "r²SCAN relaxation, with its SCF unconverged, 2 runs (12 atoms, spin-polarised): 4.1 min (120 k-points) and 6.3 min (320 k-points) on 16 vCPUs (Intel Xeon).", "r²SCAN single point, with its SCF unconverged (24 atoms, 160 k-points, spin-polarised): 6.2 min on 16 vCPUs (AMD EPYC).", "r²SCAN single point with band energies, 3 runs (24 atoms, 160 k-points, spin-polarised): from 2.2 min (bands at 141 k-points) to 5.2 min (bands at 9 k-points) on 16 vCPUs, summing to 11 min.", "r²SCAN single point with density of states (24 atoms, 36 k-points, 288-point k-mesh for the density of states, spin-polarised): 2.4 min on 16 vCPUs (Intel Xeon).", "r²SCAN+SOC single point with density of states (24 atoms, 36 k-points, 288-point k-mesh for the density of states): 44 min on 16 vCPUs (Intel Xeon).", "r²SCAN+SOC single point with band energies, 2 runs (24 atoms, 36 k-points): 27 min (bands at 14 k-points) and 2.0 h (with a search for the band edges over many further k-points) on 16 vCPUs (Intel Xeon).", "Together these used 143 vCPU-hours."]}}